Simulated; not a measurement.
{"formula": "ZnNi2TeO6", "space_group": "Pnnm", "property": "band gap", "method": {"name": "HSE06, without phonons or spin–orbit coupling, but for the values that name the coupling", "program": "dft", "known_error": "In our tests on 44 magnetic insulators of 3d metals, HSE06 missed the measured gap, mostly an edge of absorption, by 0.7 eV on average, and was usually too wide."}, "notes": ["HSE06's band edges were sought on its k-mesh, at points where the ground state's bands lie at or near their edges, and where its own levels pointed to a narrower gap. So a place that symmetry doesn't fix is usually taken from those bands, and is only rough.", "Excitations within a partly filled d shell can absorb light far below this gap.", "That is with the moments along c, and is only an estimate, since a magnet's band edges may be other states in the two methods.", "Coordinates of k are in the reciprocal axes of the conventional cell.", "The remaining notes are on the crystal's structure and ground state.", "r²SCAN+U can choose the wrong magnetic order, or give one to a crystal that really has none."], "values": {"band_gap_eV": 3.12, "gap_type": "indirect", "valence_top_at": "near k = (0.27, 0, 0)", "conduction_bottom_at": "Γ", "least_direct_gap_eV": 3.16, "least_direct_gap_at": "Γ", "band_gap_with_spin_orbit_eV": 3.12, "sizes_of_the_largest_moments_within_atomic_spheres_μB": {"Ni": 1.71}}, "structure": {"cell": {"a": 5.034, "b": 5.146, "c": 8.424}, "sites": [["Zn", "2a", 0, 0, 0], ["Ni", "4f", 0, 0.5, 0.3], ["Te", "2b", 0, 0, 0.5], ["O", "4g", 0.3094, 0.1757, 0], ["O", "8h", 0.2222, 0.1661, 0.3421]], "relaxed_in": "r²SCAN+U (U = 2.4 eV on Ni)", "starting_structure": "a calculated one from the Alexandria database"}, "ground_state": {"method": "r²SCAN+U", "program": "dft", "energy_above_hull_meV_per_atom": 58, "band_gap_eV": 2.14, "band_gap_with_spin_orbit_eV": 2.14, "magnetic_order": "antiferromagnetic"}, "notes_on_the_results": {"notes": ["Spin–orbit coupling doesn't change the gap in r²SCAN+U on this structure, and so is taken not to change HSE06's."]}, "run_times": {"this_property": ["HSE06 single point with band energies (20 atoms, 32 k-points, bands at 2 k-points, spin-polarised): 77 s on 16 vCPUs (AMD EPYC)."]}}